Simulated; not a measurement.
{"formula": "SrY2Si3O10", "space_group": "P-1", "property": "pair of antisites", "of": {"defect": "Sr and Y on each other's sites", "charge": 0}, "method": {"name": "r²SCAN supercell, relaxed in a fixed cell", "program": "dft", "known_error": "It wasn't checked against measurement; in our tests larger cells changed it by up to 0.52 eV, and may change it by more where the two atoms aren't neighbours or leave their sites."}, "notes": ["Two nearby atoms of unlike elements, from among Si, Sr and Y, were exchanged in a supercell of 128 atoms that repeats every 11.7 Å, and all atoms were relaxed in the fixed cell.", "Only the neutral defect was calculated, though in a crystal with a gap a charged one may cost less.", "An element's sites are numbered in the order in which the structure lists them.", "The remaining notes are on the crystal's structure and ground state.", "The gap in r²SCAN is typically 20 to 30% too narrow, by our tests."], "values": {"energy_to_exchange_two_nearby_atoms_eV": 0.73}, "structure": {"cell": {"a": 6.763, "b": 6.901, "c": 9.281, "alpha": 72.31, "beta": 86.39, "gamma": 88.05}, "sites": [["Sr", "2i", 0.0977, 0.4057, 0.3179], ["Y", "2i", 0.3406, 0.237, 0.6903], ["Y", "2i", 0.3609, 0.7458, 0.9927], ["Si", "2i", 0.1651, 0.8583, 0.3319], ["Si", "2i", 0.1726, 0.2272, 0.0412], ["Si", "2i", 0.3791, 0.755, 0.6273], ["O", "2i", 0.0303, 0.2781, 0.618], ["O", "2i", 0.0329, 0.7088, 0.0371], ["O", "2i", 0.1153, 0.0855, 0.2195], ["O", "2i", 0.2397, 0.8859, 0.4883], ["O", "2i", 0.2698, 0.5445, 0.7169], ["O", "2i", 0.3184, 0.3994, 0.0656], ["O", "2i", 0.3226, 0.1029, 0.9546], ["O", "2i", 0.3308, 0.7427, 0.2506], ["O", "2i", 0.3862, 0.8945, 0.7404], ["O", "2i", 0.4116, 0.2929, 0.4482]], "relaxed_in": "r²SCAN", "starting_structure": "a measured one from the Crystallography Open Database"}, "ground_state": {"method": "r²SCAN", "program": "dft", "energy_above_hull_meV_per_atom": 0, "magnetic_order": "none"}, "notes_on_the_results": {"notes": ["The cheapest pair is Sr–Y2 (3.62 Å), whose exchange takes 0.73 eV.", "The mean distance to the atoms that were nearest to each site goes from 2.62 to 2.46 Å with Y on Sr's site (7 O, which end at 2.28 to 2.73 Å) and from 2.34 to 2.50 Å with Sr on Y2's site (6 O, which end at 2.38 to 2.62 Å). The only distance that shortens by 0.4 Å or more, to under 3.6 Å, is O–O, from 3.69 to 3.23 Å.", "The crystal's gap in r²SCAN is 5.75 eV, and the swap leaves no level deep in it, and no free electrons or holes.", "A learned potential (PET-OMat) gave DFT its first guesses, and found no other low minimum by pushing the atoms around this pair, leaving aside any in which it goes back. Also relaxed: Sr–Y1 (3.76 Å), 0.22 eV higher; Sr–Y1 (3.78 Å), 0.24 eV higher. Further pairs were relaxed only with that potential, which puts Si1–Y1 (3.54 Å), Si3–Y1 (3.46 Å), Si1–Y1 (3.39 Å) and 11 more higher, though it can misrank them."]}, "run_times": {"this_property": ["The learned potential PET-OMat, relaxations of a supercell with an antisite pair (128 atoms, 17 defect positions): 4.1 min on 16 vCPUs (Intel Xeon).", "r²SCAN relaxation in a fixed cell, 4 runs (128 atoms, 4 k-points): from 21 s (5 steps) to 85 s (6 steps) on 16 vCPUs, summing to 3.9 min.", "r²SCAN single point, 8 runs: from 12 s (32 atoms, 48 k-points) to 97 s (128 atoms, 4 k-points, spin-polarised) on 16 vCPUs, summing to 7.7 min.", "r²SCAN single point (32 atoms, 16 k-points): 20 s on 4 vCPUs (Intel Xeon).", "Together these used 4.2 vCPU-hours.", "Its runs, timed or not, include those on the perfect crystal."]}}